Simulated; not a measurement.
{"formula": "Ba2SrPd9", "space_group": "R-3m", "property": "plasma frequency and Fermi velocity", "method": {"name": "r²SCAN", "program": "The DFT code and BoltzTraP2 26.3.1", "known_error": "In our tests on 28 metals, its plasma frequencies missed the measured ones by 13% in the median and were mostly too high, most of all in the magnets Fe and FeSn, at 1.7 and 2.6 times the measured."}, "notes": ["BoltzTraP2 interpolated the bands from 1794 irreducible k-points. The sums over the Fermi surface are at 300 K, without spin–orbit coupling. The plasma frequency is Drude's, unscreened. All electrons are taken to have one mean free path λ, which isn't calculated. Correlations that make electrons heavier are left out.", "These are the figures of the magnetic order that is given, and can change much with that order."], "caution": "The crystal's structure or ground state is in some doubt; see the notes after the results.", "structure": {"cell": {"a": 5.52, "c": 27.337}, "sites": [["Ba", "6c", 0, 0, 0.1394], ["Sr", "3a", 0, 0, 0], ["Pd", "3b", 0, 0, 0.5], ["Pd", "6c", 0, 0, 0.3325], ["Pd", "18h", 0.1666, 0.8334, 0.2523]], "relaxed_in": "r²SCAN", "starting_structure": "a calculated one from the Alexandria database"}, "values": {"plasma_frequency_eV": 2.53, "rms_fermi_velocity_1e5_m_per_s": 2.48, "resistivity_times_mean_free_path_1e-16_ohm_m2": 24.7, "lowest_plasma_frequency_eV": 1.97, "highest_plasma_frequency_eV": 2.77, "resistivity_times_mean_free_path_along_best_axis_1e-16_ohm_m2": 21.4, "resistivity_times_mean_free_path_along_worst_axis_1e-16_ohm_m2": 35.3, "spin_polarisation_of_current_percent": -6}, "ground_state": {"method": "r²SCAN", "program": "dft", "energy_above_hull_meV_per_atom": 13, "magnetic_order": "ferromagnetic", "kind_of_order_is_decided_in_this_method": false}, "notes_on_the_results": {"notes": ["The plasma frequency is 2.77 eV in the ab plane and 1.97 along c, with a root mean square of 2.53.", "The resistivity times λ is 21.4 × 10⁻¹⁶ Ω m² in the ab plane and 35.3 along c, with a harmonic mean of 24.7.", "The mean plasma frequency is 1.73 eV for the majority spin and 1.84 eV for the minority spin, which add in squares. In these sums the two spins have 0.32 and 0.47 states per eV and atom, with root-mean-square velocities of 2.66 and 2.35 × 10⁵ m/s. With one relaxation time, the current's spin polarisation is 6%, in favour of the minority spin.", "The remaining notes are on the crystal's structure and ground state.", "The magnetic order is undecided, since the lowest states are too close to rank with confidence. DFT often gives a metal weak moments that the real one lacks, so this one's may not be real."]}, "run_times": {"this_property": ["r²SCAN single point with band energies, 14 runs (12 atoms, 392 k-points, spin-polarised): from 21 s (bands at 42 k-points) to 77 s (bands at 320 k-points) on 16 vCPUs (AMD EPYC), summing to 11 min.", "BoltzTraP2, band interpolation and Boltzmann transport, 5 runs (12 atoms): from 4 s (16 bands, 42 irreducible k-points) to 22 s (17 bands, 1,794 irreducible k-points) on 4 vCPUs (Intel Xeon), summing to 42 s.", "Together these used 3.1 vCPU-hours."]}}